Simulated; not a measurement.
{"formula": "RbTlHg2Cl6", "space_group": "C2/c", "property": "relaxed structure and formation energy", "method": {"name": "r²SCAN+rVV10", "program": "our DFT code"}, "notes": ["The values with spin–orbit coupling rest on a further run, with no atom moved. All the others leave it out. In our tests on six compounds, our DFT code and VASP differed by 0.01 eV per atom on average in the coupling's effect on the formation energy.", "The hull is built from a list of measured and predicted phases of these elements, in the same method. Most of those were relaxed by a learned potential and then loosely by DFT, which in a few left the potential's cell as it was.", "Without spin–orbit coupling, which lowers free atoms of Tl, Pb, Bi and Po, the cohesive energy is too high.", "A label such as Cl1 counts that element's sites, in the structure's order.", "The formation energy is relative to bcc Rb, hcp Tl, solid Hg and Cl₂ molecules.", "Our list of phases has no other structure of this formula, so none was compared.", "Without spin–orbit coupling, the gap in r²SCAN+rVV10 of a halide of Tl or Pb is typically about 10% too narrow."], "caution": "Some of these results are doubtful; see the notes after them.", "values": {"formation_energy_eV_per_atom": -1.191, "energy_above_hull_meV_per_atom": 57, "cohesive_energy_eV_per_atom": 2.44, "band_gap_eV": 2.76, "gap_is_direct": false, "least_direct_gap_eV": 3.02, "density_g_per_cm3": 5.11, "volume_Å3_per_atom": 29.36, "magnetic_order": "none", "formation_energy_with_spin_orbit_eV_per_atom": -1.17, "band_gap_with_spin_orbit_eV": 2.75, "least_direct_gap_with_spin_orbit_eV": 3.0, "dimensions_of_bonding": 3, "is_polar": false, "nearest_neighbours_Å": {"Hg–Cl": 2.33, "Tl–Cl": 3.08, "Rb–Cl": 3.17}, "neighbours": {"Rb": "8 Cl at 3.17 to 3.53 Å", "Tl": "6 Cl (2 at 3.08, 2 at 3.16 and 2 at 3.23 Å) and 2 Tl at 3.72 Å", "Hg": "4 Cl (2 at 2.33 to 2.36 and 2 at 2.91 to 3.00 Å, the nearest two 168° apart) [HgCl₄, with angles of 88 to 168°; 1 more Cl at 3.27 Å]", "Cl1": "1 Hg at 2.33 Å and 2 Rb at 3.25 and 3.26 Å", "Cl2": "1 Hg at 2.36 Å, 1 Tl at 3.08 Å and 1 Rb at 3.17 Å", "Cl3": "2 Hg at 2.91 and 3.00 Å, 2 Tl at 3.16 and 3.23 Å and 1 Rb at 3.53 Å"}, "shortest_distances_of_other_pairs_Å": {"Rb–Tl": 3.98, "Tl–Hg": 4.0}, "lowest_mixture_of_other_formulas": [{"formula": "RbHgCl3", "space_group": "Pnma", "share_of_atoms": 0.5, "formation_energy_eV_per_atom": -1.474, "structure_is_by_analogy": true}, {"formula": "TlHgCl3", "space_group": "Pnma", "share_of_atoms": 0.5, "formation_energy_eV_per_atom": -1.022, "structure_is_from": "the Materials Project"}], "energy_above_that_mixture_meV_per_atom": 57}, "structure": {"cell": {"a": 14.587, "b": 11.309, "c": 7.3, "beta": 102.74}, "sites": [["Rb", "4e", 0, 0.181, 0.25], ["Tl", "4e", 0, 0.5327, 0.25], ["Hg", "8f", 0.2461, 0.3938, 0.2063], ["Cl", "8f", 0.1189, 0.028, 0.6005], ["Cl", "8f", 0.1305, 0.286, -0.0055], ["Cl", "8f", 0.1561, 0.3843, 0.5241]], "relaxed_in": "r²SCAN+rVV10", "before_relaxation": {"source": "a calculated one from the Alexandria database", "space_group": "C2/c", "cell": {"a": 14.978, "b": 13.662, "c": 7.571, "beta": 101.84}, "sites": [["Rb", "4e", 0, 0.1278, 0.25], ["Tl", "4e", 0, 0.5974, 0.25], ["Hg", "8f", 0.229, 0.3981, 0.2104], ["Cl", "8f", 0.1136, 0.0692, 0.6602], ["Cl", "8f", 0.126, 0.2727, 0.0593], ["Cl", "8f", 0.149, 0.4489, 0.501]]}}, "notes_on_the_results": {"notes": ["DFT reaches this structure both by itself and after a learned potential has taken the relaxation's first steps. No distortion of lower symmetry was looked for, except any that an order of spins or orbitals brings, so the crystal may be unstable against one.", "The crystal's relaxation moved far from the starting structure.", "Through its 6 Cl, Tl shares edges with 2 Tl and 4 Hg, and corners with 2 Hg. Through its 4 Cl, Hg shares edges with 2 Tl, and corners with 1 Tl and 2 Hg (Hg–Cl–Hg 95°). That count leaves out Rb.", "No moments survive from a start with parallel spins.", "The band gap is indirect, from a point near k = (0.79, 0, 0.18) to Γ. The least direct gap lies at a point near k = (0.36, 0.01, −0.1). Here k is in the reciprocal axes of the conventional cell."], "on_the_method": {"known_error": "On compounds with a large volume per atom in our tests, it missed measured formation enthalpies by 0.06 eV per atom and volumes by 1.7% on average. Its competing phases and elements may have used any of our builds. Put on one zero, their energies agreed within 0.13 meV per atom in nine of ten, but about one magnetic run in fifty ended in another state."}}, "run_times": {"relaxation_and_ground_state": ["The learned potential PET-MAD, first guess at the structure, which DFT may not use (20 atoms): 14 s on 4 vCPUs (AMD EPYC).", "Our DFT code, r²SCAN+rVV10 single point, 3 runs (20 atoms): from 10 s (18 k-points, spin-polarised) to 16 s (64 k-points) on 16 vCPUs (Intel Xeon), summing to 40 s.", "Our DFT code, r²SCAN+rVV10 single point (20 atoms, 12 k-points): 15 s on 4 vCPUs (Intel Xeon).", "Our DFT code, r²SCAN+rVV10 relaxation, 3 runs (20 atoms): from 7 s (12 k-points, 2 steps) to 25 s (18 k-points, 10 steps) on 16 vCPUs, summing to 47 s.", "Our DFT code, r²SCAN+rVV10 single point with band energies, 3 runs (20 atoms, 18 k-points): from 15 s (bands at 34 k-points) to 21 s (bands at 38 k-points) on 16 vCPUs, summing to 57 s.", "Our DFT code, r²SCAN+rVV10+SOC single point with band energies (20 atoms, 12 k-points, bands at 14 k-points): 30 s on 16 vCPUs (Intel Xeon).", "Together these used 48 vCPU-minutes."]}}